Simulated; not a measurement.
{"formula": "Y2Ti2O7", "space_group": "Fd-3m", "property": "the gap and the moments in a hybrid functional", "method": {"name": "a hybrid functional, starting from the crystal as relaxed in r²SCAN", "program": "dft", "settings": {"hybrid": "r2SCAN0"}, "run_in": "r²SCAN0", "as_run": ["The DFT code calculated the crystal as relaxed in r²SCAN, with no atom moved, in r²SCAN0, which has 25% exact exchange at every range, with the rest of exchange and correlation from r²SCAN."], "in_general": "Bands and any moments are made self-consistent in the hybrid from the ground state's magnetic order, with atoms held and without spin–orbit coupling. The less a crystal screens, the more exact exchange it needs. In our tests against 125 nonmagnetic solids' measured gaps, HSE06 was mostly nearer where PBE0 gave under 5 eV, which averaged 0.5 too wide. PBE0 was nearer above. Beyond 6.5 eV both fell short. The DFT code gives the levels and the moments, and our own scripts find the band edges among them."}, "notes": ["The DFT code calculated the crystal as relaxed in r²SCAN, with no atom moved, in r²SCAN0, which has 25% exact exchange at every range, with the rest of exchange and correlation from r²SCAN."], "structure": {"origin_choice": 2, "cell": {"a": 10.095}, "sites": [["Y", "16c", 0, 0, 0], ["Ti", "16d", 0.5, 0.5, 0.5], ["O", "8a", 0.125, 0.125, 0.125], ["O", "48f", 0.4204, 0.125, 0.125]], "relaxed_in": "r²SCAN", "starting_structure": "a measured one from the Crystallography Open Database"}, "values": {"band_gap_by_r²SCAN0_in_eV": 5.58}, "notes_on_the_results": {"notes": ["Band gap (r²SCAN0): 5.58 eV, indirect, from X to Γ. The least direct gap is 5.59 eV, at Γ. r²SCAN's own gap is 3.28 eV, and its least direct gap is 3.30 eV."]}, "run_times": {"this_calculation": ["r²SCAN0 single point with band energies (22 atoms, 3×3×3 k-mesh, bands at 5 k-points): 2.3 min on 16 vCPUs (AMD EPYC)."]}}